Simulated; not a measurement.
{"formula": "Na2LaAtO6", "space_group": "R-3", "property": "refractive index and optical absorption", "method": {"name": "r²SCAN by independent particles, moved to HSE06's gap, without excitons, local fields, phonons or spin–orbit coupling", "program": "dft", "known_error": "In our tests on 54 crystals with direct gaps over 1.2 eV, it missed the refractive index measured below the gap by 3% on average, while Abbe numbers were about a quarter too high, and absorption near the edge was often only half the measured."}, "notes": ["If p, d or f levels of At form a band edge, spin–orbit coupling mixes them, which can brighten a weak or forbidden transition, though not one that parity forbids. r²SCAN misplaces the f levels of La, so the transitions from or to them are unreliable.", "The onsets share the error of HSE06's gap. In our tests on 150 semiconductors to which it gave 1 to 4 eV, HSE06 missed the measured gap by 0.3 eV on average, and was up to about 1 eV too narrow in ionic ones.", "Coordinates of k are in the reciprocal axes of the conventional cell.", "The remaining notes are on the crystal's structure and ground state.", "Nearly all the compounds of At from which the hull is built are copies of like elements' compounds, so a missing competing phase is likelier than usual.", "Spin–orbit coupling, left out unless a result names it, is strong in At. In our r²SCAN tests it raised four astatides' formation energies by 0.2 eV per At atom, lowered KAtF₄'s by as much, and narrowed the astatides' gaps by up to 0.9 eV.", "The gap in r²SCAN is typically 20 to 30% too narrow, by our tests."], "structure": {"cell": {"a": 5.927, "c": 14.502}, "sites": [["Na", "6c", 0, 0, 0.2716], ["La", "3a", 0, 0, 0], ["At", "3b", 0, 0, 0.5], ["O", "18f", 0.0377, 0.2895, 0.5806]], "relaxed_in": "r²SCAN", "starting_structure": "a guess, made by putting other elements into another crystal's structure, with its cell estimated from like compounds, by learned potentials and a fit to DFT's volumes"}, "values": {"refractive_index_at_long_wavelengths": 1.95, "electronic_permittivity": 3.78, "refractive_index_at_589_nm": 2.02, "refractive_index_at_589_nm_by_polarisation": {"across c": 2.03, "along c": 2.02}, "birefringence_at_long_wavelengths": 0.003, "birefringence_at_589_nm": 0.002, "abbe_number": 13, "onset_of_direct_absorption_at_1_per_μm_eV": 3.08, "onset_above_band_gap_eV": 0.31, "onset_of_direct_absorption_at_10_per_μm_eV": 3.42, "direct_absorption_at_589_nm_per_μm": 0, "efficiency_of_an_ideal_solar_cell_0.5_μm_thick_by_direct_absorption_percent": 3.3}, "ground_state": {"method": "r²SCAN", "program": "dft", "energy_above_hull_meV_per_atom": 50, "magnetic_order": "none"}, "notes_on_the_results": {"notes": ["Every transition is moved up by 1.07 eV, which makes the least direct gap 3.06 eV, as in HSE06. The band gap in HSE06 is 2.77 eV, and without phonons nothing is absorbed between the two.", "The transition across r²SCAN's least direct gap, at the zone-boundary point k = (0, 0.5, 1), is forbidden or nearly so: its Kane energy 2|p|²/m is under 0.01 eV. No transition at that point up to 3.0 eV higher has a mean Kane energy of 1 eV.", "The polarisations' onsets lie close together: their spread, from where one reaches 1 per μm to where all do, is 0.01 eV.", "Up to 10 eV, the mean ε₂, smoothed by 0.1 eV, has peaks of 3.9 at 4.2 eV and 7.2 at 8.2 eV.", "Sunlight (AM1.5G) offers 3.4 mA/cm² above the band gap of 2.77 eV, of which a film 500 nm thick on a mirror, with no reflection at its front, absorbs 1.5 by direct transitions. With only the radiative loss of a perfect absorber with that gap, a film's efficiency would be 3.3%."]}, "run_times": {"this_property": ["HSE06 single point (10 atoms, 4×4×4 k-mesh): 17 s on 16 vCPUs (Intel Xeon).", "r²SCAN single point with independent-particle optics, 2 runs (10 atoms, 5×5×5 k-mesh): 19 s (1 k-point for the optics, 28 empty bands) and 5.5 min (44 empty bands, k·p interpolation between the k-points) on 4 vCPUs (Intel Xeon).", "Together these used 28 vCPU-minutes."]}}